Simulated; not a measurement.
{"formula": "NiAl6Ge2", "space_group": "P-62m", "property": "plasma frequency and Fermi velocity", "method": {"name": "r²SCAN", "program": "The DFT code and BoltzTraP2 26.3.1", "known_error": "In our tests on 28 metals, its plasma frequencies missed the measured ones by 13% in the median and were mostly too high, most of all in the magnets Fe and FeSn, at 1.7 and 2.6 times the measured."}, "notes": ["BoltzTraP2 interpolated the bands from 312 irreducible k-points. The sums over the Fermi surface are at 300 K, without spin–orbit coupling. The plasma frequency is Drude's, unscreened. All electrons are taken to have one mean free path λ, which isn't calculated. Correlations that make electrons heavier are left out."], "values": {"plasma_frequency_eV": 5.58, "rms_fermi_velocity_1e5_m_per_s": 6.99, "resistivity_times_mean_free_path_1e-16_ohm_m2": 12.5, "lowest_plasma_frequency_eV": 4.86, "highest_plasma_frequency_eV": 6.8, "resistivity_times_mean_free_path_along_best_axis_1e-16_ohm_m2": 9.51, "resistivity_times_mean_free_path_along_worst_axis_1e-16_ohm_m2": 14.8}, "structure": {"cell": {"a": 6.605, "c": 3.782}, "sites": [["Ni", "1a", 0, 0, 0], ["Al", "3f", 0.3727, 0, 0], ["Al", "3g", 0.7593, 0, 0.5], ["Ge", "2d", "1/3", "2/3", 0.5]], "relaxed_in": "r²SCAN", "starting_structure": "a calculated one from the Alexandria database"}, "ground_state": {"method": "r²SCAN", "program": "dft", "energy_above_hull_meV_per_atom": 80, "magnetic_order": "none"}, "notes_on_the_results": {"notes": ["The plasma frequency is 4.86 eV in the ab plane and 6.80 along c, with a root mean square of 5.58. On their own k-mesh, these sums have 0.39 states per eV and atom at the Fermi level.", "The resistivity times λ is 14.8 × 10⁻¹⁶ Ω m² in the ab plane and 9.51 along c, with a harmonic mean of 12.5."]}, "run_times": {"this_property": ["r²SCAN single point with band energies, 2 runs (9 atoms, 396 k-points): 12 s (bands at 56 k-points) and 14 s (bands at 126 k-points) on 4 vCPUs (AMD EPYC).", "r²SCAN single point with band energies, 3 runs (9 atoms, 396 k-points): from 8 s (bands at 312 k-points) to 11 s (bands at 320 k-points) on 16 vCPUs (AMD EPYC), summing to 29 s.", "BoltzTraP2, band interpolation and Boltzmann transport, 3 runs (9 atoms, 8 bands): from 15 s (56 irreducible k-points) to 20 s (312 irreducible k-points) on 4 vCPUs (Intel Xeon), summing to 53 s.", "Together these used 13 vCPU-minutes."]}}